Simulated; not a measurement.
{"formula": "MnIBr4", "space_group": "C2/c", "property": "plasma frequency and Fermi velocity", "method": {"name": "r²SCAN+U+rVV10 (U = 1.7 eV on Mn)", "program": "The DFT code and BoltzTraP2 26.3.1", "known_error": "In our tests on 28 metals, its plasma frequencies missed the measured ones by 13% in the median and were mostly too high, most of all in the magnets Fe and FeSn, at 1.7 and 2.6 times the measured."}, "notes": ["BoltzTraP2 interpolated the bands from 3163 irreducible k-points. The sums over the Fermi surface are at 300 K, without spin–orbit coupling. The plasma frequency is Drude's, unscreened. All electrons are taken to have one mean free path λ, which isn't calculated. Correlations that make electrons heavier are left out.", "These figures depend on the U, and this method can leave a real Mott insulator metallic.", "These are the figures of the magnetic order that is given, and can change much with that order.", "The remaining notes are on the crystal's structure and ground state.", "r²SCAN+U+rVV10 can choose the wrong magnetic order, or give one to a crystal that really has none."], "caution": "The crystal's structure or ground state is in some doubt; see the notes after the results.", "values": {"plasma_frequency_eV": 1.08, "rms_fermi_velocity_1e5_m_per_s": 2.02, "resistivity_times_mean_free_path_1e-16_ohm_m2": 92.0, "lowest_plasma_frequency_eV": 0.56, "highest_plasma_frequency_eV": 1.41, "resistivity_times_mean_free_path_along_best_axis_1e-16_ohm_m2": 57.5, "resistivity_times_mean_free_path_along_worst_axis_1e-16_ohm_m2": 299, "spin_polarisation_of_current_percent": 100}, "structure": {"cell": {"a": 8.538, "b": 16.013, "c": 6.732, "beta": 120.87}, "sites": [["Mn", "4e", 0, 0.0488, 0.25], ["I", "4e", 0, 0.6646, 0.25], ["Br", "8f", 0.1829, 0.1842, 0.2299], ["Br", "8f", 0.2103, 0.0535, 0.6929]], "relaxed_in": "r²SCAN+U+rVV10 (U = 1.7 eV on Mn)", "starting_structure": "a calculated one from the Alexandria database"}, "ground_state": {"method": "r²SCAN+U+rVV10", "program": "dft", "energy_above_hull_meV_per_atom": 80, "magnetic_order": "ferromagnetic"}, "notes_on_the_results": {"notes": ["The plasma frequency is 1.41 eV at 13° from [101], 1.09 at 3° from [10−1] and 0.56 along b, with a root mean square of 1.08.", "The resistivity times λ is 57.5 × 10⁻¹⁶ Ω m² at 16° from [101], 84.3 along [10−1] and 299 along b, with a harmonic mean of 92.0.", "The mean plasma frequency is 1.08 eV for the majority spin and 0.02 eV for the minority spin, which add in squares. In these sums the two spins have 0.36 and 0.00 states per eV and atom. With one relaxation time, the current's spin polarisation is 100%, in favour of the majority spin.", "The remaining notes are on the crystal's structure and ground state.", "The crystal's relaxation moved far from the starting structure.", "The crystal comes out as a metal with its U, which suits insulators: a U favours moments, and an order of charges or orbitals that would open a gap can be missed."]}, "run_times": {"this_property": ["r²SCAN+U+rVV10 single point with band energies, 15 runs (12 atoms, 240 k-points, spin-polarised): from 43 s (bands at 64 k-points) to 2.5 min (bands at 528 k-points) on 16 vCPUs (Intel Xeon), summing to 22 min.", "BoltzTraP2, band interpolation and Boltzmann transport, 4 runs (12 atoms, 8 bands): from 3 s (64 irreducible k-points) to 7 s (1,079 irreducible k-points) on 4 vCPUs (Intel Xeon), summing to 21 s.", "BoltzTraP2, band interpolation and Boltzmann transport (12 atoms, 8 bands, 3,163 irreducible k-points): 28 s on 32 vCPUs (Intel Xeon).", "Together these used 6.2 vCPU-hours."]}}